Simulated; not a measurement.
{"material": "In on GaP(001)", "family": "semiconductors under one contact", "design": {"semiconductor": "GaP", "face": "(001)", "contact": "In"}, "name": "In on GaP(001)", "semiconductor": "GaP", "semiconductor_face": "(001)", "contact": "In", "contact_structure": "body-centred tetragonal", "contact_space_group": "I4/mmm", "spin": "none, so any magnetic order is left out", "terminating_element": null, "segregated_element": null, "method": "Periodic cells of alternating semiconductor and contact, each with two interfaces and its own orientation of the contact, which takes the strain. The learned potential PET-MAD chose each cell's endings and arrangement. Our DFT code then relaxed all but the semiconductor's middle in r²SCAN (PAW, 480 eV). A barrier joins r²SCAN's Fermi level to the bulk's HSE06 band edges through the electrostatic potential in that middle, with spin–orbit coupling in the valence edge. It and the interface energy are means of the cell's two interfaces. The interface energy is against the bulk semiconductor and the strained contact, whose strain energy is the learned potential's, at the chemical potentials given, which are in the middle of any range that is left free, and against the pure element for any added atoms. That with no reservoir has each cell at the potentials that favour it least, of those that the two crystals allow. A relaxation has settled once its forces are under 0.12 eV/Å and the next step promises under 0.03 eV, or once they are under 0.35 eV/Å and two steps have gained under 0.03 eV.", "check_against_measurements": {"summary": "The calculated electron barriers were compared with 84 published values, for cleanly laid metals and a few silicides on 16 semiconductors, and their difference between two semiconductors under one contact was 0.42 eV off (root mean square), or 0.38 eV without two partly finished cases. Diamond, SiC, GaN and ZnO were then set aside, as their barriers had been 0.6 to 1.2 eV off in separate checks of changing the contact, and on the other eleven it was 0.30 eV off, against 0.58 eV for predicting none, with barriers that were 0.16 eV too low on average, and nearly 0.4 eV on ZnS, ZnTe and CdTe. The difference between two contacts on one III–V crystal was worse than predicting none, and so was that between two nitrides or other such compounds on Si or Ge. On Ge, counting a later comparison, six of the seven contacts that were calculated under 0.35 eV measure 0.49 to 0.60. The ordered alloys, InAs, GaSb, AlSb, AlP, BP, BAs, BeTe, CdSe, the polar faces of CdS, compound contacts on any of these but Si and Ge, hole barriers, interface energies and the effect of changing the face are unchecked.", "properties": {"electron barrier": {"bar": "missed, with an error in a change of 0.42 eV, against a bar of 0.40 and 1.50 for predicting no change, once two partly finished cases are counted", "least_change_taken_as_resolved": "0.45 eV"}}, "failed": {"a barrier's change between two contacts on one III–V crystal": "an error in a change of 0.22 eV, against a bar of 0.40 and 0.17 for predicting no change", "a barrier's change between two nitrides or other such compounds on Si or Ge": "an error in a change of 0.36 eV, against a bar of 0.40 and 0.26 for predicting no change"}}, "notes": ["every interface is clean and at 0 K; the search lets the outer 3 to 4 Å of each crystal mix, which for a reactive metal can take up most or all of the contact, as that may be only 11 Å thick", "the search is short and can miss the lowest arrangement, and the barriers have no image lowering or band bending", "the k-mesh is shifted to leave out the zone's centre, so states at a band's very edge aren't sampled; a negative barrier means that the Fermi level lies in the band, and its size is rough", "VASP supplied the band edges' small steps from the k-mesh to the true extrema, and the spin–orbit shift"], "caution": "Some of these results are doubtful; see the notes after them.", "electron_barrier_eV": 1.48, "hole_barrier_eV": 0.76, "hse06_band_gap_eV": 2.23, "interface_energy_J_per_m2": 0.34, "interface_energy_with_no_reservoir_J_per_m2": 0.61, "values_are": "means over the cells", "cells_without_a_result": 0, "barrier_standard_error_eV": 0.07, "barrier_standard_error_is": "from the 0.14 eV by which such a contact's cells usually scatter", "chemical_potentials_against_the_elements_eV": {"Ga": -0.53, "P": -0.53, "In": 0.0}, "cells": [{"contact_face": "(101)", "contact_strains_percent": [-1.4, -6.5], "area_angstrom2": 44.6, "formula": "Ga24In24P27", "electron_barrier_eV": 1.5, "hole_barrier_eV": 0.73, "interface_energy_J_per_m2": 0.32, "k_mesh": [6, 4, 1], "largest_force_eV_per_angstrom": 0.051, "relaxation_settled": true, "thickest_mixed_layer_angstrom": 0.0, "contact_atoms": 24, "contact_atoms_over_3.6_angstrom_from_the_semiconductors": 18, "structure_from_the_learned_potential": {"lattice_angstrom": [[3.854, 3.854, 0.0], [-7.707, 3.854, 0.0], [0.229, 2.101, 38.193]], "species": ["In", "In", "In", "In", "In", "In", "In", "In", "In", "P", "P", "P", "Ga", "Ga", "Ga", "P", "P", "P", "Ga", "Ga", "Ga", "P", "P", "P", "Ga", "Ga", "Ga", "P", "P", "P", "Ga", "Ga", "Ga", "P", "P", "P", "Ga", "Ga", "Ga", "P", "P", "P", "Ga", "Ga", "Ga", "P", "P", "P", "Ga", "Ga", "Ga", "P", "P", "P", "Ga", "Ga", "Ga", "P", "P", "P", "In", "In", "In", "In", "In", "In", "In", "In", "In", "In", "In", "In", "In", "In", "In"], "cartesian_positions_angstrom": [[0.027, 5.739, -15.508], [-0.401, 1.657, -15.51], [-3.494, 6.051, -15.559], [-1.963, 3.856, -14.068], [-5.633, 4.218, -14.134], [1.822, 3.467, -14.017], [-0.056, 3.838, -11.829], [-7.64, 3.847, -11.911], [-3.893, 3.855, -11.817], [-0.006, 1.896, -10.224], [-3.836, 5.8, -10.22], [-0.002, 5.77, -10.214], [-1.92, 1.918, -8.855], [1.931, 1.935, -8.871], [-1.929, 5.78, -8.846], [-1.926, 3.848, -7.494], [-5.777, 3.86, -7.498], [1.924, 3.85, -7.491], [-3.853, 3.855, -6.13], [0.004, 0.001, -6.132], [-0.0, 3.855, -6.128], [-3.854, 5.781, -4.769], [0.0, 1.927, -4.769], [-3.854, 1.927, -4.769], [-1.927, 1.927, -3.406], [-1.927, 5.781, -3.406], [1.927, 1.927, -3.406], [-1.927, 3.854, -2.044], [-5.781, 3.854, -2.044], [1.927, 3.854, -2.044], [0.0, 0.0, -0.681], [0.0, 3.854, -0.681], [-3.854, 3.854, -0.681], [0.0, 1.927, 0.681], [-3.854, 1.927, 0.681], [-3.854, 5.781, 0.681], [-1.927, 5.781, 2.044], [1.927, 1.927, 2.044], [-1.927, 1.927, 2.044], [-5.781, 3.854, 3.406], [1.927, 3.854, 3.406], [-1.927, 3.854, 3.406], [0.0, 3.854, 4.769], [-3.854, 3.854, 4.769], [0.0, 0.0, 4.769], [-3.854, 1.922, 6.126], [-3.855, 5.782, 6.127], [-0.002, 1.928, 6.134], [-1.925, 5.779, 7.49], [-1.933, 1.919, 7.496], [1.931, 1.94, 7.495], [-1.95, 3.849, 8.849], [-5.766, 3.858, 8.84], [1.935, 3.856, 8.873], [-7.663, 3.851, 10.221], [-0.03, 3.842, 10.199], [-3.865, 3.868, 10.245], [-3.855, 5.804, 11.6], [-0.048, 5.756, 11.559], [0.043, 1.929, 11.583], [-1.934, 5.733, 13.247], [-1.938, 1.624, 13.088], [1.936, 2.286, 13.248], [-2.319, 3.616, 15.17], [-5.4, 3.998, 15.162], [-2.037, 0.307, 15.729], [-3.544, 6.338, 17.072], [0.418, 1.685, 16.891], [-0.784, 4.332, 17.574], [-3.963, 3.315, 17.714], [-1.502, 5.98, 20.615], [-2.074, 2.788, 20.142], [0.154, 0.551, 19.702], [-4.539, 5.258, 19.989], [1.01, 3.662, 19.934]]}, "structure_relaxed_in_r2scan": {"lattice_angstrom": [[3.854, 3.854, 0.0], [-7.707, 3.854, 0.0], [0.207, 2.128, 38.186]], "species": ["In", "In", "In", "In", "In", "In", "In", "In", "In", "P", "P", "P", "Ga", "Ga", "Ga", "P", "P", "P", "Ga", "Ga", "Ga", "P", "P", "P", "Ga", "Ga", "Ga", "P", "P", "P", "Ga", "Ga", "Ga", "P", "P", "P", "Ga", "Ga", "Ga", "P", "P", "P", "Ga", "Ga", "Ga", "P", "P", "P", "Ga", "Ga", "Ga", "P", "P", "P", "Ga", "Ga", "Ga", "P", "P", "P", "In", "In", "In", "In", "In", "In", "In", "In", "In", "In", "In", "In", "In", "In", "In"], "cartesian_positions_angstrom": [[0.066, 5.786, -15.546], [-0.365, 1.63, -15.52], [-3.527, 6.072, -15.562], [-1.916, 3.899, -14.053], [-5.642, 4.162, -14.113], [1.765, 3.475, -14.076], [-0.004, 3.84, -11.801], [-7.697, 3.845, -11.923], [-3.87, 3.871, -11.823], [-0.014, 1.89, -10.214], [-3.844, 5.807, -10.212], [0.001, 5.786, -10.207], [-1.924, 1.923, -8.85], [1.926, 1.927, -8.872], [-1.932, 5.783, -8.852], [-1.926, 3.854, -7.493], [-5.778, 3.859, -7.495], [1.923, 3.848, -7.494], [-3.854, 3.854, -6.132], [0.0, -0.0, -6.134], [-0.0, 3.852, -6.13], [-3.854, 5.781, -4.769], [0.0, 1.927, -4.769], [-3.854, 1.927, -4.769], [-1.927, 1.927, -3.406], [-1.927, 5.781, -3.406], [1.927, 1.927, -3.406], [-1.927, 3.854, -2.044], [-5.781, 3.854, -2.044], [1.927, 3.854, -2.044], [0.0, 0.0, -0.681], [0.0, 3.854, -0.681], [-3.854, 3.854, -0.681], [0.0, 1.927, 0.681], [-3.854, 1.927, 0.681], [-3.854, 5.781, 0.681], [-1.927, 5.781, 2.044], [1.927, 1.927, 2.044], [-1.927, 1.927, 2.044], [-5.781, 3.854, 3.406], [1.927, 3.854, 3.406], [-1.927, 3.854, 3.406], [0.0, 3.854, 4.769], [-3.854, 3.854, 4.769], [0.0, 0.0, 4.769], [-3.857, 1.925, 6.128], [-3.855, 5.784, 6.129], [-0.004, 1.929, 6.136], [-1.929, 5.783, 7.49], [-1.937, 1.92, 7.496], [1.929, 1.942, 7.494], [-1.952, 3.854, 8.846], [-5.768, 3.863, 8.842], [1.927, 3.857, 8.875], [-7.673, 3.864, 10.216], [-0.04, 3.846, 10.204], [-3.864, 3.873, 10.239], [-3.854, 5.817, 11.584], [-0.039, 5.766, 11.548], [0.023, 1.933, 11.587], [-1.93, 5.764, 13.228], [-1.952, 1.628, 13.116], [1.935, 2.27, 13.217], [-2.321, 3.647, 15.157], [-5.359, 4.033, 15.161], [-2.042, 0.197, 15.709], [-3.414, 6.322, 17.074], [0.329, 1.626, 16.92], [-0.749, 4.326, 17.566], [-3.925, 3.327, 17.724], [-1.499, 5.999, 20.714], [-2.07, 2.756, 20.19], [0.163, 0.544, 19.714], [-4.531, 5.278, 19.969], [0.998, 3.652, 19.902]]}}, {"contact_face": "(101)", "contact_strains_percent": [2.2, -6.0], "area_angstrom2": 74.3, "formula": "Ga45In41P50", "electron_barrier_eV": 1.41, "hole_barrier_eV": 0.83, "interface_energy_J_per_m2": 0.36, "k_mesh": [4, 4, 1], "largest_force_eV_per_angstrom": 0.032, "relaxation_settled": true, "thickest_mixed_layer_angstrom": 0.0, "contact_atoms": 41, "contact_atoms_over_3.6_angstrom_from_the_semiconductors": 31, "structure_from_the_learned_potential": {"lattice_angstrom": [[3.854, 7.707, 0.0], [-7.707, 3.854, 0.0], [1.958, 2.714, 41.307]], "species": ["In", "In", "In", "In", "In", "In", "In", "In", "In", "In", "In", "In", "In", "In", "In", "In", "In", "P", "P", "P", "P", "P", "Ga", "Ga", "Ga", "Ga", "Ga", "P", "P", "P", "P", "P", "Ga", "Ga", "Ga", "Ga", "Ga", "P", "P", "P", "P", "P", "Ga", "Ga", "Ga", "Ga", "Ga", "P", "P", "P", "P", "P", "Ga", "Ga", "Ga", "Ga", "Ga", "P", "P", "P", "P", "P", "Ga", "Ga", "Ga", "Ga", "Ga", "P", "P", "P", "P", "P", "Ga", "Ga", "Ga", "Ga", "Ga", "P", "P", "P", "P", "P", "Ga", "Ga", "Ga", "Ga", "Ga", "P", "P", "P", "P", "P", "Ga", "Ga", "Ga", "Ga", "Ga", "P", "P", "P", "P", "P", "Ga", "Ga", "Ga", "Ga", "Ga", "P", "P", "P", "P", "P", "In", "In", "In", "In", "In", "In", "In", "In", "In", "In", "In", "In", "In", "In", "In", "In", "In", "In", "In", "In", "In", "In", "In", "In"], "cartesian_positions_angstrom": [[-2.096, 9.83, -19.239], [-5.906, 5.192, -18.92], [-1.826, 6.812, -18.769], [-0.169, 3.944, -18.493], [-3.135, 3.471, -18.689], [1.937, 7.75, -18.556], [-4.802, 8.198, -18.572], [-3.822, 5.803, -16.822], [-0.172, 9.108, -16.794], [0.134, 6.092, -16.559], [-0.137, 1.672, -16.63], [-3.723, 10.245, -16.687], [-5.748, 5.771, -14.633], [-1.943, 5.765, -14.587], [-2.121, 1.918, -14.568], [-1.898, 9.62, -14.508], [2.113, 5.779, -14.522], [-5.757, 3.881, -12.943], [-1.944, 3.848, -12.953], [-1.944, 7.674, -12.927], [-5.764, 7.676, -12.962], [1.93, 7.716, -12.921], [0.001, 3.848, -11.608], [-7.698, 3.875, -11.582], [-3.86, 7.698, -11.564], [-3.848, 3.864, -11.564], [0.0, 7.691, -11.574], [-3.852, 9.641, -10.226], [-0.002, 5.764, -10.223], [-3.856, 1.922, -10.221], [0.008, 1.938, -10.218], [-3.852, 5.78, -10.197], [1.93, 5.781, -8.861], [-1.927, 9.634, -8.857], [-1.927, 1.926, -8.86], [-5.78, 5.785, -8.844], [-1.92, 5.776, -8.846], [1.928, 7.707, -7.497], [-1.924, 7.707, -7.493], [-1.926, 3.848, -7.49], [1.93, 3.859, -7.49], [-5.782, 3.851, -7.492], [0.003, 7.709, -6.131], [-3.854, 3.854, -6.13], [-3.85, 7.708, -6.13], [-0.0, 0.0, -6.13], [0.002, 3.854, -6.129], [-3.854, 1.927, -4.769], [-3.854, 5.781, -4.769], [-3.854, 9.634, -4.769], [0.0, 1.927, -4.769], [0.0, 5.781, -4.769], [1.927, 5.781, -3.406], [-1.927, 1.927, -3.406], [-1.927, 5.781, -3.406], [-1.927, 9.634, -3.406], [-5.781, 5.781, -3.406], [1.927, 7.708, -2.044], [-1.927, 3.854, -2.044], [-1.927, 7.708, -2.044], [-5.781, 3.854, -2.044], [1.927, 3.854, -2.044], [-3.854, 7.708, -0.681], [0.0, 0.0, -0.681], [0.0, 3.854, -0.681], [0.0, 7.708, -0.681], [-3.854, 3.854, -0.681], [-3.854, 9.634, 0.681], [0.0, 1.927, 0.681], [0.0, 5.781, 0.681], [0.0, 9.634, 0.681], [-3.854, 5.781, 0.681], [-1.927, 5.781, 2.044], [-1.927, 9.634, 2.044], [-5.781, 5.781, 2.044], [1.927, 5.781, 2.044], [-1.927, 1.927, 2.044], [-1.927, 7.708, 3.406], [-5.781, 3.854, 3.406], [1.927, 3.854, 3.406], [1.927, 7.708, 3.406], [-1.927, 3.854, 3.406], [0.0, 3.854, 4.769], [0.0, 7.708, 4.769], [-3.854, 3.854, 4.769], [-3.854, 7.708, 4.769], [-3.854, 11.561, 4.769], [-0.002, 5.78, 6.131], [0.007, 9.635, 6.132], [-3.857, 5.779, 6.129], [-3.85, 9.634, 6.128], [-0.009, 1.924, 6.131], [1.93, 5.791, 7.489], [-1.931, 5.774, 7.494], [-5.786, 5.778, 7.487], [-1.921, 9.635, 7.49], [-1.926, 1.929, 7.512], [1.91, 3.856, 8.83], [-1.912, 7.705, 8.84], [-5.784, 3.853, 8.857], [1.945, 7.705, 8.873], [-1.946, 3.857, 8.877], [-3.86, 7.708, 10.164], [0.01, 7.698, 10.222], [-0.002, 3.861, 10.217], [-3.883, 3.836, 10.255], [-7.682, 3.859, 10.257], [-3.853, 9.596, 11.557], [-3.861, 5.811, 11.545], [-0.012, 9.594, 11.609], [0.009, 5.778, 11.602], [0.003, 1.964, 11.6], [-1.965, 9.278, 13.2], [-1.952, 5.766, 13.195], [1.957, 5.886, 13.219], [-5.751, 6.109, 13.187], [-1.929, 1.992, 13.236], [-5.806, 3.839, 14.964], [-2.724, 3.872, 15.325], [2.609, 7.822, 15.349], [1.916, 4.058, 15.511], [-1.803, 7.502, 15.563], [-3.796, 9.488, 17.25], [-3.912, 6.218, 17.224], [-4.542, 2.335, 17.275], [0.771, 1.515, 17.261], [-0.555, 4.275, 17.134], [0.605, 7.088, 17.278], [0.572, 8.776, 19.754], [0.03, 5.358, 19.98], [-0.536, 2.084, 19.921], [-5.875, 3.628, 19.777], [-2.29, 7.779, 19.748], [-2.825, 4.303, 19.316], [2.859, 6.443, 20.014], [-5.368, 6.996, 19.861]]}, "structure_relaxed_in_r2scan": {"lattice_angstrom": [[3.854, 7.707, 0.0], [-7.707, 3.854, 0.0], [1.964, 3.365, 41.151]], "species": ["In", "In", "In", "In", "In", "In", "In", "In", "In", "In", "In", "In", "In", "In", "In", "In", "In", "P", "P", "P", "P", "P", "Ga", "Ga", "Ga", "Ga", "Ga", "P", "P", "P", "P", "P", "Ga", "Ga", "Ga", "Ga", "Ga", "P", "P", "P", "P", "P", "Ga", "Ga", "Ga", "Ga", "Ga", "P", "P", "P", "P", "P", "Ga", "Ga", "Ga", "Ga", "Ga", "P", "P", "P", "P", "P", "Ga", "Ga", "Ga", "Ga", "Ga", "P", "P", "P", "P", "P", "Ga", "Ga", "Ga", "Ga", "Ga", "P", "P", "P", "P", "P", "Ga", "Ga", "Ga", "Ga", "Ga", "P", "P", "P", "P", "P", "Ga", "Ga", "Ga", "Ga", "Ga", "P", "P", "P", "P", "P", "Ga", "Ga", "Ga", "Ga", "Ga", "P", "P", "P", "P", "P", "In", "In", "In", "In", "In", "In", "In", "In", "In", "In", "In", "In", "In", "In", "In", "In", "In", "In", "In", "In", "In", "In", "In", "In"], "cartesian_positions_angstrom": [[-2.046, 9.804, -19.195], [-5.864, 5.135, -18.91], [-1.873, 6.82, -18.814], [-0.159, 3.937, -18.54], [-3.104, 3.542, -18.537], [1.912, 7.816, -18.617], [-4.837, 8.194, -18.542], [-3.858, 5.932, -16.742], [-0.171, 9.119, -16.734], [0.184, 6.109, -16.662], [-0.144, 1.672, -16.694], [-3.742, 10.229, -16.721], [-5.83, 5.792, -14.62], [-1.872, 5.798, -14.616], [-2.071, 1.94, -14.574], [-1.951, 9.631, -14.525], [2.083, 5.775, -14.539], [-5.768, 3.886, -12.947], [-1.932, 3.877, -12.964], [-1.936, 7.688, -12.926], [-5.77, 7.69, -12.945], [1.931, 7.721, -12.927], [-0.001, 3.861, -11.603], [-7.7, 3.872, -11.588], [-3.856, 7.698, -11.573], [-3.846, 3.87, -11.589], [0.002, 7.704, -11.583], [-3.851, 9.642, -10.228], [-0.0, 5.778, -10.222], [-3.851, 1.934, -10.23], [0.005, 1.94, -10.223], [-3.853, 5.78, -10.206], [1.931, 5.783, -8.862], [-1.924, 9.639, -8.864], [-1.926, 1.931, -8.863], [-5.782, 5.786, -8.851], [-1.922, 5.78, -8.853], [1.927, 7.71, -7.499], [-1.924, 7.712, -7.498], [-1.926, 3.853, -7.493], [1.929, 3.859, -7.492], [-5.782, 3.855, -7.495], [0.002, 7.708, -6.133], [-3.854, 3.854, -6.132], [-3.85, 7.708, -6.132], [-0.001, -0.0, -6.132], [0.001, 3.854, -6.131], [-3.854, 1.927, -4.769], [-3.854, 5.781, -4.769], [-3.854, 9.634, -4.769], [0.0, 1.927, -4.769], [0.0, 5.781, -4.769], [1.927, 5.781, -3.406], [-1.927, 1.927, -3.406], [-1.927, 5.781, -3.406], [-1.927, 9.634, -3.406], [-5.781, 5.781, -3.406], [1.927, 7.708, -2.044], [-1.927, 3.854, -2.044], [-1.927, 7.708, -2.044], [-5.781, 3.854, -2.044], [1.927, 3.854, -2.044], [-3.854, 7.708, -0.681], [0.0, 0.0, -0.681], [0.0, 3.854, -0.681], [0.0, 7.708, -0.681], [-3.854, 3.854, -0.681], [-3.854, 9.634, 0.681], [0.0, 1.927, 0.681], [0.0, 5.781, 0.681], [0.0, 9.634, 0.681], [-3.854, 5.781, 0.681], [-1.927, 5.781, 2.044], [-1.927, 9.634, 2.044], [-5.781, 5.781, 2.044], [1.927, 5.781, 2.044], [-1.927, 1.927, 2.044], [-1.927, 7.708, 3.406], [-5.781, 3.854, 3.406], [1.927, 3.854, 3.406], [1.927, 7.708, 3.406], [-1.927, 3.854, 3.406], [0.0, 3.854, 4.769], [0.0, 7.708, 4.769], [-3.854, 3.854, 4.769], [-3.854, 7.708, 4.769], [-3.854, 11.561, 4.769], [-0.007, 5.778, 6.134], [-0.001, 9.633, 6.137], [-3.858, 5.776, 6.133], [-3.856, 9.631, 6.132], [-0.009, 1.922, 6.133], [1.923, 5.774, 7.492], [-1.935, 5.764, 7.501], [-5.789, 5.763, 7.492], [-1.931, 9.623, 7.498], [-1.931, 1.915, 7.509], [1.903, 3.839, 8.84], [-1.927, 7.693, 8.856], [-5.791, 3.839, 8.868], [1.935, 7.69, 8.872], [-1.946, 3.84, 8.878], [-3.878, 7.685, 10.185], [0.004, 7.676, 10.226], [-0.01, 3.838, 10.229], [-3.88, 3.816, 10.252], [-7.701, 3.844, 10.258], [-3.888, 9.586, 11.561], [-3.883, 5.777, 11.553], [-0.004, 9.577, 11.603], [-0.002, 5.756, 11.603], [-0.026, 1.938, 11.609], [-1.972, 9.305, 13.168], [-1.967, 5.788, 13.193], [1.927, 5.904, 13.242], [-5.784, 5.955, 13.213], [-1.948, 1.956, 13.271], [-5.782, 3.734, 15.094], [-2.659, 3.902, 15.351], [2.548, 7.806, 15.4], [1.99, 3.973, 15.461], [-1.818, 7.548, 15.519], [-3.73, 9.539, 17.11], [-3.861, 6.204, 17.208], [-4.386, 2.326, 17.335], [0.794, 1.516, 17.229], [-0.463, 4.207, 17.172], [0.515, 7.057, 17.275], [0.691, 8.728, 19.831], [-0.029, 5.486, 19.997], [-0.503, 2.214, 19.825], [-5.835, 3.727, 19.711], [-2.248, 7.904, 19.619], [-2.798, 4.371, 19.384], [2.876, 6.473, 19.821], [-5.393, 7.181, 19.74]]}}, {"contact_face": "(211)", "contact_strains_percent": [-1.5, -4.2], "area_angstrom2": 89.1, "formula": "Ga49In44P54", "electron_barrier_eV": 1.49, "hole_barrier_eV": 0.75, "interface_energy_J_per_m2": 0.35, "k_mesh": [4, 2, 1], "largest_force_eV_per_angstrom": 0.056, "relaxation_settled": true, "thickest_mixed_layer_angstrom": 0.0, "contact_atoms": 44, "contact_atoms_over_3.6_angstrom_from_the_semiconductors": 31, "structure_from_the_learned_potential": {"lattice_angstrom": [[-7.707, 0.0, 0.0], [-3.854, -11.561, 0.0], [1.168, 3.573, 37.413]], "species": ["In", "In", "In", "In", "In", "In", "In", "In", "In", "In", "In", "In", "In", "In", "In", "Ga", "P", "P", "P", "P", "P", "P", "Ga", "Ga", "Ga", "Ga", "Ga", "Ga", "P", "P", "P", "P", "P", "P", "Ga", "Ga", "Ga", "Ga", "Ga", "Ga", "P", "P", "P", "P", "P", "P", "Ga", "Ga", "Ga", "Ga", "Ga", "Ga", "P", "P", "P", "P", "P", "P", "Ga", "Ga", "Ga", "Ga", "Ga", "Ga", "P", "P", "P", "P", "P", "P", "Ga", "Ga", "Ga", "Ga", "Ga", "Ga", "P", "P", "P", "P", "P", "P", "Ga", "Ga", "Ga", "Ga", "Ga", "Ga", "P", "P", "P", "P", "P", "P", "Ga", "Ga", "Ga", "Ga", "Ga", "Ga", "P", "P", "P", "P", "P", "P", "Ga", "Ga", "Ga", "Ga", "Ga", "Ga", "P", "P", "P", "P", "P", "P", "In", "In", "In", "In", "In", "In", "In", "In", "In", "In", "In", "In", "In", "In", "In", "In", "In", "In", "In", "In", "In", "In", "In", "In", "In", "In", "In", "In", "In"], "cartesian_positions_angstrom": [[-2.286, -10.629, -16.212], [-4.026, -1.655, -15.33], [-7.718, -6.03, -14.941], [-2.102, -3.938, -14.318], [-5.71, -8.296, -14.145], [-7.603, -1.534, -14.666], [-6.173, -11.155, -14.063], [-5.745, -3.853, -13.799], [-9.772, -8.296, -13.929], [-9.415, -11.25, -13.295], [-3.641, -3.788, -11.825], [-7.58, -7.773, -11.91], [-8.012, -3.859, -11.881], [-4.047, -7.723, -11.824], [-0.442, -0.02, -11.76], [-7.36, -11.522, -11.513], [-7.724, -5.823, -10.288], [-3.812, -1.854, -10.211], [-3.844, -5.762, -10.247], [-3.87, -9.636, -10.181], [-7.738, -1.965, -10.216], [-7.666, -9.652, -10.186], [-5.798, -5.751, -8.903], [-9.62, -5.826, -8.879], [-5.785, -1.912, -8.892], [-9.627, -9.661, -8.864], [-1.914, -1.937, -8.805], [-5.766, -9.604, -8.796], [-5.779, -0.014, -7.492], [-5.781, -3.841, -7.517], [-9.63, -7.728, -7.497], [-1.929, -3.889, -7.499], [-5.78, -7.659, -7.491], [-1.923, 0.004, -7.472], [-7.704, -7.7, -6.125], [-7.707, -3.858, -6.138], [-3.854, -7.701, -6.129], [-3.855, -3.859, -6.136], [-3.851, 0.0, -6.125], [-7.704, 0.001, -6.122], [-7.708, -5.781, -4.769], [-7.708, -1.927, -4.769], [-3.854, -5.781, -4.769], [-3.854, -1.927, -4.769], [-7.708, -9.634, -4.769], [-3.854, -9.634, -4.769], [-5.781, -9.634, -3.406], [-5.781, -5.781, -3.406], [-9.634, -9.634, -3.406], [-1.927, -5.781, -3.406], [-1.927, -1.927, -3.406], [-5.781, -1.927, -3.406], [-5.781, -7.708, -2.044], [-5.781, -3.854, -2.044], [-9.634, -7.708, -2.044], [-1.927, -3.854, -2.044], [-1.927, 0.0, -2.044], [-5.781, 0.0, -2.044], [-3.854, -11.561, -0.681], [-3.854, -7.708, -0.681], [-7.708, -11.561, -0.681], [-7.708, -7.708, -0.681], [-7.708, -3.854, -0.681], [-3.854, -3.854, -0.681], [-3.854, -9.634, 0.681], [-3.854, -5.781, 0.681], [-7.708, -9.634, 0.681], [-7.708, -5.781, 0.681], [-7.708, -1.927, 0.681], [-3.854, -1.927, 0.681], [-5.781, -1.927, 2.044], [-9.634, -9.634, 2.044], [-1.927, -1.927, 2.044], [-5.781, -9.634, 2.044], [-5.781, -5.781, 2.044], [-9.634, -5.781, 2.044], [-5.781, 0.0, 3.406], [-9.634, -7.708, 3.406], [-1.927, 0.0, 3.406], [-5.781, -7.708, 3.406], [-5.781, -3.854, 3.406], [-1.927, -3.854, 3.406], [-3.854, -3.854, 4.769], [-7.708, -11.561, 4.769], [-7.708, -3.854, 4.769], [-3.854, -11.561, 4.769], [-3.854, -7.708, 4.769], [-7.708, -7.708, 4.769], [-3.851, -1.931, 6.13], [-7.707, -9.637, 6.124], [-7.712, -1.936, 6.128], [-3.858, -9.638, 6.121], [-3.861, -5.778, 6.134], [-7.707, -5.782, 6.133], [-5.785, -1.93, 7.487], [-9.637, -5.778, 7.494], [-5.787, -5.771, 7.502], [-9.637, -9.64, 7.48], [-1.927, -1.926, 7.495], [-5.782, -9.635, 7.486], [-5.788, -0.008, 8.834], [-1.929, -3.852, 8.86], [-5.784, -7.71, 8.839], [-5.793, -3.843, 8.88], [-9.633, -7.718, 8.837], [-5.772, -11.559, 8.845], [-3.851, -3.848, 10.236], [-3.86, -0.004, 10.188], [-3.854, -7.724, 10.203], [-7.708, -7.709, 10.205], [-7.7, 0.004, 10.223], [-7.727, -3.842, 10.251], [-3.867, -1.91, 11.581], [-7.703, -9.646, 11.533], [-3.838, -5.805, 11.544], [-7.719, -1.905, 11.612], [-3.826, -9.639, 11.59], [-7.719, -5.785, 11.586], [-5.788, -9.746, 13.174], [-5.787, -1.821, 13.228], [-1.946, -1.69, 13.231], [-9.585, -9.616, 13.218], [-9.662, -5.968, 13.212], [-5.748, -5.928, 13.161], [-5.583, 0.051, 15.488], [-2.268, -3.885, 15.261], [-6.181, -7.816, 15.337], [-5.502, -3.892, 15.236], [-6.438, -11.5, 15.499], [-7.905, -1.754, 16.384], [-3.909, -7.013, 16.964], [-9.107, -7.744, 15.457], [-7.568, -5.258, 16.819], [-10.041, -9.629, 17.672], [-10.274, -4.753, 18.255], [-5.303, -9.861, 17.634], [-4.19, -2.179, 17.251], [-7.662, -9.252, 19.28], [-6.71, -2.007, 19.134], [-11.556, -7.63, 20.236], [-2.134, -1.351, 19.238], [-4.837, -4.19, 20.231], [-4.807, -0.214, 20.586], [-8.386, -4.128, 20.472], [-11.731, -10.795, 20.317], [-2.878, -2.45, 22.073], [-6.468, -6.527, 19.238]]}, "structure_relaxed_in_r2scan": {"lattice_angstrom": [[-7.707, 0.0, 0.0], [-3.854, -11.561, 0.0], [1.124, 3.731, 37.655]], "species": ["In", "In", "In", "In", "In", "In", "In", "In", "In", "In", "In", "In", "In", "In", "In", "Ga", "P", "P", "P", "P", "P", "P", "Ga", "Ga", "Ga", "Ga", "Ga", "Ga", "P", "P", "P", "P", "P", "P", "Ga", "Ga", "Ga", "Ga", "Ga", "Ga", "P", "P", "P", "P", "P", "P", "Ga", "Ga", "Ga", "Ga", "Ga", "Ga", "P", "P", "P", "P", "P", "P", "Ga", "Ga", "Ga", "Ga", "Ga", "Ga", "P", "P", "P", "P", "P", "P", "Ga", "Ga", "Ga", "Ga", "Ga", "Ga", "P", "P", "P", "P", "P", "P", "Ga", "Ga", "Ga", "Ga", "Ga", "Ga", "P", "P", "P", "P", "P", "P", "Ga", "Ga", "Ga", "Ga", "Ga", "Ga", "P", "P", "P", "P", "P", "P", "Ga", "Ga", "Ga", "Ga", "Ga", "Ga", "P", "P", "P", "P", "P", "P", "In", "In", "In", "In", "In", "In", "In", "In", "In", "In", "In", "In", "In", "In", "In", "In", "In", "In", "In", "In", "In", "In", "In", "In", "In", "In", "In", "In", "In"], "cartesian_positions_angstrom": [[-2.302, -10.789, -16.406], [-3.866, -1.686, -15.525], [-7.738, -5.972, -15.103], [-2.124, -4.0, -14.231], [-5.816, -8.262, -14.086], [-7.693, -1.561, -14.811], [-6.109, -11.131, -14.026], [-5.699, -3.738, -13.864], [-9.707, -8.35, -13.992], [-9.388, -11.335, -13.494], [-3.722, -3.794, -11.789], [-7.666, -7.751, -11.87], [-7.91, -3.854, -11.894], [-3.904, -7.706, -11.867], [-0.328, 0.002, -11.791], [-7.445, -11.525, -11.556], [-7.73, -5.797, -10.259], [-3.814, -1.845, -10.203], [-3.86, -5.774, -10.233], [-3.871, -9.618, -10.193], [-7.734, -1.948, -10.218], [-7.682, -9.66, -10.192], [-5.8, -5.764, -8.889], [-9.638, -5.808, -8.872], [-5.786, -1.907, -8.886], [-9.638, -9.654, -8.867], [-1.91, -1.929, -8.816], [-5.769, -9.609, -8.818], [-5.784, -0.004, -7.492], [-5.783, -3.841, -7.518], [-9.632, -7.723, -7.499], [-1.934, -3.877, -7.495], [-5.785, -7.675, -7.487], [-1.921, 0.008, -7.474], [-7.711, -7.704, -6.129], [-7.708, -3.854, -6.138], [-3.852, -7.704, -6.133], [-3.861, -3.857, -6.136], [-3.855, -0.001, -6.128], [-7.705, 0.001, -6.122], [-7.708, -5.781, -4.769], [-7.708, -1.927, -4.769], [-3.854, -5.781, -4.769], [-3.854, -1.927, -4.769], [-7.708, -9.634, -4.769], [-3.854, -9.634, -4.769], [-5.781, -9.634, -3.406], [-5.781, -5.781, -3.406], [-9.634, -9.634, -3.406], [-1.927, -5.781, -3.406], [-1.927, -1.927, -3.406], [-5.781, -1.927, -3.406], [-5.781, -7.708, -2.044], [-5.781, -3.854, -2.044], [-9.634, -7.708, -2.044], [-1.927, -3.854, -2.044], [-1.927, 0.0, -2.044], [-5.781, 0.0, -2.044], [-3.854, -11.561, -0.681], [-3.854, -7.708, -0.681], [-7.708, -11.561, -0.681], [-7.708, -7.708, -0.681], [-7.708, -3.854, -0.681], [-3.854, -3.854, -0.681], [-3.854, -9.634, 0.681], [-3.854, -5.781, 0.681], [-7.708, -9.634, 0.681], [-7.708, -5.781, 0.681], [-7.708, -1.927, 0.681], [-3.854, -1.927, 0.681], [-5.781, -1.927, 2.044], [-9.634, -9.634, 2.044], [-1.927, -1.927, 2.044], [-5.781, -9.634, 2.044], [-5.781, -5.781, 2.044], [-9.634, -5.781, 2.044], [-5.781, 0.0, 3.406], [-9.634, -7.708, 3.406], [-1.927, 0.0, 3.406], [-5.781, -7.708, 3.406], [-5.781, -3.854, 3.406], [-1.927, -3.854, 3.406], [-3.854, -3.854, 4.769], [-7.708, -11.561, 4.769], [-7.708, -3.854, 4.769], [-3.854, -11.561, 4.769], [-3.854, -7.708, 4.769], [-7.708, -7.708, 4.769], [-3.848, -1.927, 6.132], [-7.702, -9.638, 6.128], [-7.702, -1.929, 6.128], [-3.848, -9.636, 6.127], [-3.85, -5.781, 6.13], [-7.702, -5.783, 6.131], [-5.777, -1.937, 7.492], [-9.629, -5.792, 7.491], [-5.775, -5.785, 7.494], [-9.628, -9.645, 7.488], [-1.916, -1.929, 7.491], [-5.773, -9.646, 7.487], [-5.775, -0.011, 8.849], [-1.912, -3.861, 8.844], [-5.771, -7.721, 8.842], [-5.775, -3.861, 8.86], [-9.622, -7.723, 8.85], [-5.757, -11.566, 8.857], [-3.834, -3.858, 10.208], [-3.844, -0.008, 10.201], [-3.847, -7.745, 10.203], [-7.69, -7.72, 10.212], [-7.686, -0.007, 10.236], [-7.707, -3.855, 10.225], [-3.826, -1.933, 11.548], [-7.689, -9.65, 11.548], [-3.829, -5.811, 11.532], [-7.702, -1.935, 11.596], [-3.826, -9.648, 11.608], [-7.702, -5.787, 11.568], [-5.777, -9.631, 13.207], [-5.746, -1.986, 13.182], [-1.923, -1.859, 13.221], [-9.584, -9.515, 13.219], [-9.64, -5.98, 13.178], [-5.744, -5.885, 13.153], [-5.528, 0.014, 15.364], [-2.292, -3.966, 15.294], [-6.182, -7.711, 15.4], [-5.411, -3.93, 15.336], [-6.369, -11.547, 15.388], [-7.874, -1.514, 16.544], [-3.868, -7.092, 17.088], [-9.11, -7.669, 15.508], [-7.631, -4.991, 16.89], [-10.03, -9.751, 17.66], [-10.38, -4.68, 18.372], [-5.356, -9.887, 17.675], [-4.274, -2.036, 17.374], [-7.681, -9.23, 19.3], [-6.718, -1.965, 19.272], [-11.708, -7.656, 20.351], [-2.219, -1.405, 19.41], [-4.905, -4.202, 20.446], [-4.859, -0.09, 20.771], [-8.404, -4.123, 20.631], [-11.816, -10.853, 20.479], [-2.925, -2.375, 22.22], [-6.602, -6.415, 19.268]]}}, {"contact_face": "(001)", "contact_strains_percent": [-6.0, -6.0], "area_angstrom2": 74.3, "formula": "Ga40In49P45", "electron_barrier_eV": 1.52, "hole_barrier_eV": 0.71, "interface_energy_J_per_m2": 0.34, "k_mesh": [4, 4, 1], "largest_force_eV_per_angstrom": 0.061, "relaxation_settled": true, "thickest_mixed_layer_angstrom": 0.0, "contact_atoms": 49, "contact_atoms_over_3.6_angstrom_from_the_semiconductors": 39, "structure_from_the_learned_potential": {"lattice_angstrom": [[3.854, 7.707, 0.0], [-7.707, 3.854, 0.0], [-1.859, -0.062, 41.466]], "species": ["In", "In", "In", "In", "In", "In", "In", "In", "In", "In", "In", "In", "In", "In", "In", "In", "P", "P", "P", "P", "P", "Ga", "Ga", "Ga", "Ga", "Ga", "P", "P", "P", "P", "P", "Ga", "Ga", "Ga", "Ga", "Ga", "P", "P", "P", "P", "P", "Ga", "Ga", "Ga", "Ga", "Ga", "P", "P", "P", "P", "P", "Ga", "Ga", "Ga", "Ga", "Ga", "P", "P", "P", "P", "P", "Ga", "Ga", "Ga", "Ga", "Ga", "P", "P", "P", "P", "P", "Ga", "Ga", "Ga", "Ga", "Ga", "P", "P", "P", "P", "P", "Ga", "Ga", "Ga", "Ga", "Ga", "P", "P", "P", "P", "P", "Ga", "Ga", "Ga", "Ga", "Ga", "P", "P", "P", "P", "P", "In", "In", "In", "In", "In", "In", "In", "In", "In", "In", "In", "In", "In", "In", "In", "In", "In", "In", "In", "In", "In", "In", "In", "In", "In", "In", "In", "In", "In", "In", "In", "In", "In"], "cartesian_positions_angstrom": [[-1.609, 5.944, -15.702], [-4.508, 5.219, -15.929], [-3.261, 9.52, -16.253], [0.03, 9.945, -15.898], [0.15, 1.354, -15.671], [1.465, 5.98, -15.935], [-5.601, 7.504, -14.3], [1.669, 8.13, -14.011], [-5.888, 3.427, -13.792], [-1.665, 3.492, -14.033], [-1.921, 8.1, -13.874], [0.289, 3.815, -11.904], [-3.973, 7.715, -11.841], [-0.021, 7.727, -11.728], [-3.722, 3.849, -11.915], [3.601, 7.708, -11.823], [0.012, 5.722, -10.241], [-3.842, 5.761, -10.254], [0.008, 1.931, -10.222], [-3.893, 9.635, -10.208], [0.004, 9.692, -10.186], [-1.928, 5.767, -8.88], [-1.94, 9.65, -8.865], [-5.772, 5.746, -8.871], [-1.918, 1.95, -8.845], [1.918, 5.777, -8.836], [-5.783, 3.847, -7.479], [1.924, 7.717, -7.49], [-1.923, 3.866, -7.482], [-1.925, 7.702, -7.519], [1.93, 3.834, -7.5], [-0.007, 7.71, -6.135], [-3.851, 3.855, -6.125], [-3.849, 7.707, -6.138], [-0.006, 0.002, -6.127], [0.008, 3.853, -6.13], [-3.854, 1.927, -4.769], [-3.854, 5.781, -4.769], [-3.854, 9.634, -4.769], [0.0, 1.927, -4.769], [0.0, 5.781, -4.769], [1.927, 5.781, -3.406], [-1.927, 1.927, -3.406], [-1.927, 5.781, -3.406], [-1.927, 9.634, -3.406], [-5.781, 5.781, -3.406], [1.927, 7.708, -2.044], [-1.927, 3.854, -2.044], [-1.927, 7.708, -2.044], [-5.781, 3.854, -2.044], [1.927, 3.854, -2.044], [-3.854, 7.708, -0.681], [0.0, 0.0, -0.681], [0.0, 3.854, -0.681], [0.0, 7.708, -0.681], [-3.854, 3.854, -0.681], [-3.854, 9.634, 0.681], [0.0, 1.927, 0.681], [0.0, 5.781, 0.681], [0.0, 9.634, 0.681], [-3.854, 5.781, 0.681], [-1.927, 5.781, 2.044], [-1.927, 9.634, 2.044], [-5.781, 5.781, 2.044], [1.927, 5.781, 2.044], [-1.927, 1.927, 2.044], [-1.927, 7.708, 3.406], [-5.781, 3.854, 3.406], [1.927, 3.854, 3.406], [1.927, 7.708, 3.406], [-1.927, 3.854, 3.406], [0.0, 3.854, 4.769], [0.0, 7.708, 4.769], [-3.854, 3.854, 4.769], [-3.854, 7.708, 4.769], [-3.854, 11.561, 4.769], [-0.006, 5.782, 6.129], [-0.002, 9.634, 6.132], [-3.857, 5.777, 6.132], [-3.846, 9.632, 6.127], [-0.001, 1.927, 6.126], [1.928, 5.787, 7.479], [-1.925, 9.63, 7.502], [-5.787, 5.774, 7.492], [-1.93, 5.78, 7.5], [-1.923, 1.929, 7.495], [1.953, 7.706, 8.847], [1.905, 3.859, 8.831], [-1.93, 7.703, 8.863], [-5.788, 3.852, 8.866], [-1.931, 3.85, 8.865], [0.031, 7.709, 10.195], [-3.888, 7.727, 10.194], [-0.002, 3.846, 10.228], [-3.848, 11.552, 10.257], [-3.862, 3.855, 10.231], [-0.006, 9.621, 11.556], [0.044, 5.783, 11.566], [0.013, 1.927, 11.612], [-3.882, 5.814, 11.561], [-3.871, 9.61, 11.61], [-1.945, 1.989, 13.195], [-1.91, 6.094, 13.097], [-1.92, 9.301, 13.188], [1.924, 5.727, 13.273], [-5.761, 5.777, 13.253], [-2.443, 4.129, 15.145], [-5.465, 3.63, 15.176], [1.641, 7.792, 15.342], [1.672, 3.774, 15.458], [-1.337, 7.512, 15.614], [-3.658, 8.121, 17.209], [-3.806, 11.103, 17.17], [-5.13, 5.421, 17.637], [0.089, 9.842, 17.215], [-0.606, 2.532, 16.967], [0.938, 5.754, 17.596], [-2.051, 5.267, 17.999], [-6.827, 4.234, 19.963], [-1.875, 9.088, 19.594], [-2.833, 2.478, 20.158], [1.762, 7.29, 20.034], [-4.887, 8.125, 20.005], [-3.968, 5.267, 20.677], [-1.137, 6.436, 20.738], [-0.004, 3.382, 19.908], [-0.027, 1.45, 22.735], [-4.166, 9.864, 22.371], [-5.029, 2.92, 22.491], [0.96, 7.978, 23.063], [0.154, 4.634, 22.78], [-4.983, 6.762, 23.144], [-2.058, 7.622, 23.474], [-2.485, 3.619, 23.972]]}, "structure_relaxed_in_r2scan": {"lattice_angstrom": [[3.854, 7.707, 0.0], [-7.707, 3.854, 0.0], [-1.818, -0.083, 41.432]], "species": ["In", "In", "In", "In", "In", "In", "In", "In", "In", "In", "In", "In", "In", "In", "In", "In", "P", "P", "P", "P", "P", "Ga", "Ga", "Ga", "Ga", "Ga", "P", "P", "P", "P", "P", "Ga", "Ga", "Ga", "Ga", "Ga", "P", "P", "P", "P", "P", "Ga", "Ga", "Ga", "Ga", "Ga", "P", "P", "P", "P", "P", "Ga", "Ga", "Ga", "Ga", "Ga", "P", "P", "P", "P", "P", "Ga", "Ga", "Ga", "Ga", "Ga", "P", "P", "P", "P", "P", "Ga", "Ga", "Ga", "Ga", "Ga", "P", "P", "P", "P", "P", "Ga", "Ga", "Ga", "Ga", "Ga", "P", "P", "P", "P", "P", "Ga", "Ga", "Ga", "Ga", "Ga", "P", "P", "P", "P", "P", "In", "In", "In", "In", "In", "In", "In", "In", "In", "In", "In", "In", "In", "In", "In", "In", "In", "In", "In", "In", "In", "In", "In", "In", "In", "In", "In", "In", "In", "In", "In", "In", "In"], "cartesian_positions_angstrom": [[-1.602, 6.02, -15.698], [-4.533, 5.157, -15.927], [-3.206, 9.449, -16.311], [0.044, 9.879, -15.904], [0.091, 1.36, -15.651], [1.478, 5.99, -16.005], [-5.658, 7.452, -14.325], [1.667, 8.073, -13.999], [-5.9, 3.421, -13.827], [-1.689, 3.518, -14.07], [-1.896, 8.146, -13.842], [0.298, 3.836, -11.9], [-3.98, 7.719, -11.864], [-0.012, 7.732, -11.69], [-3.754, 3.854, -11.914], [3.635, 7.726, -11.816], [0.007, 5.723, -10.219], [-3.849, 5.772, -10.253], [0.006, 1.951, -10.218], [-3.896, 9.636, -10.21], [0.006, 9.708, -10.166], [-1.937, 5.77, -8.879], [-1.949, 9.651, -8.865], [-5.77, 5.753, -8.875], [-1.915, 1.956, -8.84], [1.918, 5.778, -8.835], [-5.788, 3.852, -7.483], [1.925, 7.717, -7.492], [-1.925, 3.87, -7.477], [-1.928, 7.706, -7.516], [1.928, 3.835, -7.498], [-0.006, 7.711, -6.138], [-3.857, 3.853, -6.127], [-3.851, 7.704, -6.139], [-0.007, 0.001, -6.127], [0.007, 3.854, -6.129], [-3.854, 1.927, -4.769], [-3.854, 5.781, -4.769], [-3.854, 9.634, -4.769], [0.0, 1.927, -4.769], [0.0, 5.781, -4.769], [1.927, 5.781, -3.406], [-1.927, 1.927, -3.406], [-1.927, 5.781, -3.406], [-1.927, 9.634, -3.406], [-5.781, 5.781, -3.406], [1.927, 7.708, -2.044], [-1.927, 3.854, -2.044], [-1.927, 7.708, -2.044], [-5.781, 3.854, -2.044], [1.927, 3.854, -2.044], [-3.854, 7.708, -0.681], [0.0, 0.0, -0.681], [0.0, 3.854, -0.681], [0.0, 7.708, -0.681], [-3.854, 3.854, -0.681], [-3.854, 9.634, 0.681], [0.0, 1.927, 0.681], [0.0, 5.781, 0.681], [0.0, 9.634, 0.681], [-3.854, 5.781, 0.681], [-1.927, 5.781, 2.044], [-1.927, 9.634, 2.044], [-5.781, 5.781, 2.044], [1.927, 5.781, 2.044], [-1.927, 1.927, 2.044], [-1.927, 7.708, 3.406], [-5.781, 3.854, 3.406], [1.927, 3.854, 3.406], [1.927, 7.708, 3.406], [-1.927, 3.854, 3.406], [0.0, 3.854, 4.769], [0.0, 7.708, 4.769], [-3.854, 3.854, 4.769], [-3.854, 7.708, 4.769], [-3.854, 11.561, 4.769], [-0.005, 5.782, 6.129], [0.003, 9.634, 6.134], [-3.856, 5.778, 6.132], [-3.849, 9.633, 6.13], [-0.001, 1.926, 6.127], [1.927, 5.777, 7.48], [-1.923, 9.631, 7.499], [-5.787, 5.772, 7.492], [-1.931, 5.779, 7.497], [-1.922, 1.924, 7.495], [1.947, 7.696, 8.844], [1.906, 3.852, 8.839], [-1.932, 7.704, 8.858], [-5.78, 3.851, 8.866], [-1.923, 3.85, 8.861], [0.022, 7.694, 10.193], [-3.887, 7.711, 10.198], [-0.002, 3.844, 10.237], [-3.85, 11.548, 10.24], [-3.848, 3.852, 10.226], [-0.004, 9.612, 11.536], [0.03, 5.783, 11.577], [0.011, 1.911, 11.594], [-3.862, 5.801, 11.561], [-3.88, 9.608, 11.593], [-1.944, 1.952, 13.185], [-1.92, 6.07, 13.153], [-1.926, 9.347, 13.167], [1.926, 5.773, 13.27], [-5.761, 5.689, 13.224], [-2.407, 4.055, 15.154], [-5.463, 3.612, 15.224], [1.606, 7.81, 15.418], [1.662, 3.744, 15.376], [-1.352, 7.616, 15.601], [-3.699, 8.133, 17.187], [-3.839, 11.113, 17.185], [-5.104, 5.418, 17.692], [0.102, 9.931, 17.291], [-0.538, 2.588, 16.992], [0.938, 5.663, 17.62], [-2.071, 5.366, 17.977], [-6.847, 4.264, 19.936], [-1.884, 9.123, 19.651], [-2.831, 2.504, 20.232], [1.706, 7.32, 20.022], [-4.874, 8.116, 19.982], [-3.977, 5.298, 20.804], [-1.163, 6.44, 20.721], [-0.02, 3.385, 19.885], [-0.051, 1.445, 22.722], [-4.093, 9.883, 22.287], [-4.988, 2.959, 22.542], [0.986, 7.895, 23.092], [0.266, 4.645, 22.689], [-5.034, 6.728, 23.211], [-2.079, 7.592, 23.398], [-2.386, 3.636, 23.993]]}}], "notes_on_the_results": {"notes": ["in cells 1, 2, 3 and 4 the two interfaces together are rich in the semiconductor's anions, as the search could choose among a face's endings and add atoms; a real contact with fewer to draw on could have another barrier", "the search could add or remove atoms at the chemical potentials given, as if from a reservoir, and the interface energy includes what that gained; had the two crystals been their only source, with pure elements left over, the same cells would give 0.61 J/m², or less if those elements reacted in turn", "in cell 3 the thin contact has sheared, changed its structure or lost its order, as most atoms in its middle have left its crystal's sites, and the interface energy includes what that gained", "the learned potential has this contact's own cell up to 4% from r²SCAN's, so its choice of cells, and the strain energy that the interface energy rests on, are less sure"]}, "run_times": ["structure search with the learned potential PET-MAD, 8 runs (75 to 166 atoms): 315 to 535 s each on 16 vCPUs (AMD EPYC, Intel Xeon).", "r²SCAN relaxation in our DFT code, 4 runs (75 to 147 atoms): 75 to 238 s each on 16 vCPUs (AMD EPYC).", "r²SCAN single point in our DFT code (75 atoms): 239 s on 16 vCPUs (AMD EPYC).", "r²SCAN single point in our DFT code, 3 runs (134 to 147 atoms): 143 to 221 s each on 16 vCPUs (AMD EPYC)."]}